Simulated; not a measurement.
{"formula": "Cs2CuCl4", "space_group": "Pnma", "property": "the elastic constants, and the bulk, shear and Young's moduli", "method": {"name": "small strains, starting from the crystal as relaxed in r²SCAN", "program": "VASP 6.6.1", "run_in": "r²SCAN", "as_run": ["VASP strained the relaxed crystal, in r²SCAN."], "in_general": "The cell is strained slightly along each independent direction, its atoms are relaxed, and the elastic constants are read from the stresses, in the ground state's own method and magnetic order. The moduli are Hill's means for a dense polycrystal at 0 K. They say how a perfect crystal gives at first, and nothing of when it yields or breaks. Our DFT code, VASP or ABINIT gives the forces and stresses, and our own scripts fit the constants to them. Outside our DFT code they also relax the atoms, and they correct VASP's stress for its cutoff."}, "notes": ["VASP strained the relaxed crystal, in r²SCAN."], "caution": "Some of these results are doubtful; see the notes after them.", "values": {"bulk_modulus_in_GPa": 14, "shear_modulus_in_GPa": 5, "Young's_modulus_in_GPa": 12}, "structure": {"cell": {"a": 9.82, "b": 7.623, "c": 12.352}, "sites": [["Cs", "4c", 0.0095, 0.25, 0.1722], ["Cs", "4c", 0.1326, 0.25, 0.6039], ["Cu", "4c", 0.231, 0.25, 0.9179], ["Cl", "4c", 0.0068, 0.25, 0.8783], ["Cl", "4c", 0.3472, 0.25, 0.0749], ["Cl", "8d", 0.2094, 0.0145, 0.3581]], "relaxed_in": "r²SCAN", "starting_structure": "a measured one from the Crystallography Open Database"}, "notes_on_the_results": {"notes": ["Elastic constants in GPa (atoms relaxed under strains of about 1%, x along a and y in the plane of a and b): C₁₁ = 23.8, C₁₂ = 6.8, C₁₃ = 11.1, C₂₂ = 24.1, C₂₃ = 8.5, C₃₃ = 24.6, C₄₄ = 1.5, C₅₅ = 6.3, C₆₆ = 3.8.", "A polycrystal, by Hill's mean: bulk modulus 13.9 GPa, shear modulus 4.5 GPa, Young's modulus 12.3 GPa, Poisson's ratio 0.35. The crystal is so anisotropic that the mean is only a rough guide, since Reuss's and Voigt's bounds put the shear modulus between 3.7 and 5.4 GPa."]}, "run_times": {"this_calculation": ["The learned potential PET-OMat, finite-difference Hessian to precondition DFT's relaxation, 7 runs (28 atoms): 16 to 18 s each on 4 vCPUs (AMD EPYC), summing to 1.9 min.", "VASP, r²SCAN relaxation in a fixed cell for the elastic constants, 7 runs (28 atoms, 72 k-points, spin-polarised): from 30 min (2 steps) to 4.7 h (5 steps) on 32 vCPUs, summing to 11 h.", "VASP, r²SCAN single point for the elastic constants (28 atoms, 72 k-points, spin-polarised): 20 min on 16 vCPUs (AMD EPYC).", "Together these used 360 vCPU-hours."]}}